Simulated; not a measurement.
{"formula": "La2PtSn3", "space_group": "Pmm2", "property": "Mössbauer parameters", "of": {"nucleus": "119Sn"}, "method": {"name": "r²SCAN", "program": "dft", "known_error": "In our tests its isomer shifts missed 27 measured ones by 0.12 mm/s on average, and its splittings were typically a quarter off, and too large for tin(II)."}, "notes": ["The parameters are for atoms at rest. Velocities are for the γ ray of 23.87 keV. The splitting has the sign of eQVzz, for the excited level's tabulated quadrupole moment Q of −132 mb (Stone, IAEA, INDC(NDS)-0833, 2021). A site's number counts its element's sites in the structure's order.", "The isomer shift is against CaSnO₃ or SnO₂, from the density at the nucleus by a straight line that is fitted to the measured shifts of 27 sites. How well it ranks similar crystals hasn't been tested.", "Spin–orbit coupling is left out, which can move the gradients at and beside Pt and Sn. In our tests it moved some heavy elements' by next to nothing, and Bi's in Bi₂Se₃ by over half.", "Where the asymmetry is near 1, the signs and Vzz's axis say little."], "structure": {"cell": {"a": 4.399, "b": 4.804, "c": 7.933}, "sites": [["La", "1a", 0, 0, 0], ["La", "1b", 0, 0.5, 0.4786], ["Pt", "1c", 0.5, 0, 0.2967], ["Sn", "1c", 0.5, 0, 0.6271], ["Sn", "1d", 0.5, 0.5, 0.1662], ["Sn", "1d", 0.5, 0.5, 0.8123]], "relaxed_in": "r²SCAN", "starting_structure": "a calculated one from the Alexandria database"}, "values": {"sites": {"Sn1": {"isomer_shift_mm_per_s": 1.91, "quadrupole_splitting_mm_per_s": -1.31, "Vzz_1e21_V_per_m2": 15.3, "asymmetry": 0.43, "Vzz_axis": "along b"}, "Sn2": {"isomer_shift_mm_per_s": 1.71, "quadrupole_splitting_mm_per_s": -1.38, "Vzz_1e21_V_per_m2": 16.5, "asymmetry": 0.28, "Vzz_axis": "along c (towards a neighbouring Sn)"}, "Sn3": {"isomer_shift_mm_per_s": 1.9, "quadrupole_splitting_mm_per_s": -1.09, "Vzz_1e21_V_per_m2": 11.8, "asymmetry": 0.85, "Vzz_axis": "along b"}}, "mean_isomer_shift_mm_per_s": 1.84}, "ground_state": {"method": "r²SCAN", "program": "dft", "energy_above_hull_meV_per_atom": 63, "magnetic_order": "none"}, "notes_on_the_results": {"notes": ["By Löwdin's projections, Sn1's valence shell holds 1.38 s and 2.89 p electrons, of which the p orbital along the axis of Vzz holds 0.80 electrons, and the two across it 1.05 each on average; Sn2's valence shell holds 1.34 s and 3.00 p electrons, of which the p orbital along the axis of Vzz holds 0.84 electrons, and the two across it 1.08 each on average; Sn3's valence shell holds 1.32 s and 2.90 p electrons, of which the p orbital along the axis of Vzz holds 0.85 electrons, and the two across it 1.02 each on average. These counts move charge from anions to cations, so they compare only between sites with like neighbours, and to about 0.03 electron. In our tests such counts followed large changes of a gradient, but not always those of about 10%. In a few test crystals an s electron was worth about +3.6 mm/s of shift, and a p electron −0.4."]}, "run_times": {"this_property": ["r²SCAN single point with electric field gradients (6 atoms, 2,352 k-points): 30 s on 16 vCPUs (Intel Xeon).", "r²SCAN single point with electric field gradients (6 atoms, 1,100 k-points): 72 s on 4 vCPUs (Intel Xeon).", "r²SCAN single point (6 atoms, 540 k-points): 56 s on 4 vCPUs (Intel Xeon).", "Together these used 17 vCPU-minutes."]}}